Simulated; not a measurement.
{"formula": "KLiHfCl6", "space_group": "P-31c", "property": "spin–orbit splittings at the band edges", "method": {"name": "r²SCAN with spin–orbit coupling", "program": "dft", "known_error": "In our tests on 11 semiconductors with no atom heavier than tellurium, r²SCAN's split-off energies were typically 5% under the measured ones (in Carrier and Wei, arXiv:cond-mat/0403409), while its gaps are usually too narrow, and its spin splittings have had only one test against measurement (Sakano et al., arXiv:1205.3005)."}, "notes": ["The bands, and so the gap, were made self-consistent with spin–orbit coupling, with no atom moved.", "The crystal has an inversion, which with time reversal keeps every level twofold, so no band's spins are split.", "The remaining notes are on the crystal's structure and ground state.", "The gap of a halide in r²SCAN+rVV10 is typically 25 to 35% too narrow, by our tests."], "values": {"r²SCAN_gap_without_the_coupling_eV": 4.83, "r²SCAN_gap_with_the_coupling_eV": 4.73, "valence_top_at": "Γ", "conduction_bottom_at": "H", "valence_spin_splitting_meV": 0, "valence_spin_splitting_coefficient_α_eV_Å": 0, "conduction_spin_splitting_meV": 0, "conduction_spin_splitting_coefficient_α_eV_Å": 0}, "structure": {"cell": {"a": 6.496, "c": 13.368}, "sites": [["K", "2b", 0, 0, 0], ["Li", "2c", "1/3", "2/3", 0.25], ["Hf", "2d", "2/3", "1/3", 0.25], ["Cl", "12i", 0.0109, 0.3745, 0.6439]], "relaxed_in": "r²SCAN+rVV10", "starting_structure": "a calculated one from the Alexandria database"}, "ground_state": {"method": "r²SCAN+rVV10", "program": "dft", "energy_above_hull_meV_per_atom": 18, "magnetic_order": "none"}, "notes_on_the_results": {"notes": ["Without the coupling, neither edge is a threefold level that lies clear of the other bands, so no split-off energy is given."]}, "run_times": {"this_property": ["r²SCAN single point, 2 runs (18 atoms): 16 s (32 k-points) and 27 s (108 k-points) on 4 vCPUs (Intel Xeon).", "r²SCAN single point with band energies, 2 runs (18 atoms, 32 k-points): 14 s (bands at 38 k-points) and 18 s (bands at 35 k-points) on 16 vCPUs (Intel Xeon).", "r²SCAN+SOC single point with band energies (18 atoms, 32 k-points, with a search for the band edges over many further k-points): 20 s on 16 vCPUs (Intel Xeon).", "Together these used 17 vCPU-minutes."]}}